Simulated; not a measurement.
{"formula": "Hf3O3N2", "space_group": "Cmcm", "property": "point defect", "of": {"defect": "N vacancy"}, "method": {"name": "DD-RSH-CAM supercell at one k-point, with the atoms held where r²SCAN left them after a search in PBEsol, and corrected for its size", "program": "VASP 6.6.1, with our DFT code for the band gap and the permittivities, and pydefect 0.10.1 for the correction", "known_error": "Seven anion vacancies' levels were 0.2 eV from measured ones on average."}, "notes": ["Charges from +3 to −3 were calculated, in a supercell of 80 atoms whose images lie 10.5 Å apart. There, at one mean-value k-point, away from Γ, VASP relaxed 17 defect structures with PBEsol, and then, with r²SCAN, the best at each charge that the defect held. A relaxation stops, often at its first step in the second functional, once it is predicted to gain under 4 meV more in the first or 8 meV in the second, and that gain is counted. One that runs out of steps may have up to 50 meV left. The size correction (after Kumagai and Oba) uses a static permittivity of 12 to 22 by axis.", "Each charge's spin was chosen at a k-point that splits degenerate levels, and in PBEsol unless another came close there, so a higher one may be the true one.", "The remaining notes are on the crystal's structure and ground state.", "The gap in r²SCAN is typically 20 to 30% too narrow, by our tests."], "caution": "Some of these results are doubtful; see the notes after them.", "values": {"host_band_gap_eV": 5.42, "stable_charges": [3, 2, 1, -1, -2, -3], "further_charges_may_be_stable": true, "transition_levels": [{"charges": "+3/+2", "above_valence_band_eV": 2.09, "below_conduction_band_eV": 3.32}, {"charges": "+2/+1", "above_valence_band_eV": 2.58, "below_conduction_band_eV": 2.84}, {"charges": "+1/-1", "above_valence_band_eV": 4.55, "below_conduction_band_eV": 0.86}, {"charges": "-1/-2", "above_valence_band_eV": 4.86, "below_conduction_band_eV": 0.56}, {"charges": "-2/-3", "above_valence_band_eV": 5.15, "below_conduction_band_eV": 0.26}]}, "structure": {"cell": {"a": 4.031, "b": 10.51, "c": 10.535}, "sites": [["Hf", "4c", 0, 0.1918, 0.25], ["Hf", "8f", 0, 0.1438, 0.5571], ["O", "4c", 0, 0.7519, 0.25], ["O", "8f", 0, 0.0436, 0.116], ["N", "8f", 0, 0.3008, 0.0789]], "relaxed_in": "r²SCAN", "starting_structure": "a calculated one from the Materials Project"}, "ground_state": {"method": "r²SCAN", "program": "our DFT code", "energy_above_hull_meV_per_atom": 25, "magnetic_order": "none"}, "notes_on_the_results": {"notes": ["VASP then ran DD-RSH-CAM on seven of the defect's structures and on the perfect cell, with the atoms held. Those are the states that were stable in r²SCAN or might become so, and the hybrid hasn't tested any other charge. The valence-band top is the perfect cell's highest level, moved by r²SCAN's step from its k-point to the true top, and the gap of 5.4 eV is DD-RSH-CAM's by our DFT code. These values leave out spin–orbit coupling, which hardly changes the ground state's gap. DD-RSH-CAM's share of exact exchange falls from 100% at short range to 20% at long range, which is the inverse of the crystal's electronic permittivity, and is half way between at 0.3 Å. Where a band edge is made of d levels whose shell isn't full, DD-RSH-CAM's gap can be far too wide: by 1 to 3 eV in the monoxides from MnO to NiO (Liu et al., 2020, J. Phys.: Condens. Matter 32, 015502). In our tests it is 0.7 eV too wide in TiO₂, whose shell is empty, and in LiCoO₂, whose cobalt has no moment, it is 6.5 eV where HSE06 gives 4.2.", "As the Fermi level rises through the gap, the defect's charge goes from +3 to +2, then +1, then −1, then −2, then −3. (+3/+2) lies 2.09 eV above the valence-band top and 3.32 eV below the conduction-band bottom. (+2/+1) lies 2.58 eV above the valence-band top and 2.84 eV below the conduction-band bottom. (+1/−1) lies 4.55 eV above the valence-band top and 0.86 eV below the conduction-band bottom. It takes more than one electron at once, but there the charge 0 lies 0.00 eV higher, so near that a negative U isn't shown. (−1/−2) lies 4.86 eV above the valence-band top and 0.56 eV below the conduction-band bottom. (−2/−3) lies 5.15 eV above the valence-band top and 0.26 eV below the conduction-band bottom.", "Counting from the valence-band top, the study from r²SCAN's energies, in HSE06's gap of 4.6 eV, has (+3/+2) at 1.51 eV; (+2/+1) at 2.04 eV; (+1/0) at 3.89 eV; (0/−1) at 3.96 eV; (−1/−2) at 4.26 eV; (−2/−3) at 4.50 eV. That puts (+3/+2) 3.06 eV, (+2/+1) 2.54 eV, (+1/0) 0.69 eV, (0/−1) 0.62 eV, (−1/−2) 0.31 eV and (−2/−3) 0.07 eV below HSE06's conduction-band bottom.", "At a charge of +3, its 4 nearest Hf (at first 2.11 to 2.19 Å away) move about 0.25 Å outwards. At a charge of +2, with one unpaired electron and 63% of the atoms' spin on four Hf, its 4 nearest Hf (at first 2.11 to 2.19 Å away) move about 0.15 Å outwards. At a charge of +1, its 4 nearest Hf (at first 2.11 to 2.19 Å away) move about 0.05 Å outwards. At a charge of −1, with two unpaired electrons and 70% of the atoms' spin on three Hf, its 4 nearest Hf (at first 2.11 to 2.19 Å away) move by up to 0.2 Å inwards. At a charge of −2, with one unpaired electron and 48% of the atoms' spin on one Hf, its 4 nearest Hf (at first 2.11 to 2.19 Å away) move by up to 0.3 Å inwards.", "That near the conduction-band bottom, and at so high a charge, (−2/−3) may not lie in the gap at all, given the error of the correction for the cell's size.", "The study in r²SCAN has these doubts, which the hybrid hasn't tested. With the Fermi level at the valence-band top, O on N's site and a distant vacancy of O together cost 1.2 eV less, so there this vacancy may turn into such a pair.", "In r²SCAN another spin lay about as low at a charge of −2. The hybrid wasn't run with that spin, so such a charge may be more stable than it seems here.", "The remaining notes are on the crystal's structure and ground state.", "The crystal lies 25 meV per atom above another structure of this formula, one from our own calculations in space group Cmc2_1."]}, "run_times": {"this_property": ["Our DFT code, r²SCAN DFPT permittivity and Born charges with their ground state (16 atoms, 48 k-points, further k-points of its own for the field's response): 32 s on 16 vCPUs (AMD EPYC).", "Our DFT code, RPA@r²SCAN dielectric matrix at one q-point with its ground state (16 atoms, 3 k-points, 931 empty bands, 150 eV screening cutoff): 15 s on 16 vCPUs (AMD EPYC).", "Our DFT code, DD-RSH-CAM single point (16 atoms, 24 k-points): 52 s on 16 vCPUs (AMD EPYC).", "Our DFT code, DD-RSH-CAM's screened stand-in single point with band energies (16 atoms, 24 k-points, bands at 3 k-points): 58 s on 16 vCPUs (AMD EPYC).", "Our DFT code, r²SCAN single point (16 atoms, 48 k-points): 7 s on 4 vCPUs (Intel Xeon).", "Our DFT code, HSE06 single point with band energies (16 atoms, 24 k-points, bands at 3 k-points): 56 s on 16 vCPUs (Intel Xeon).", "Our DFT code, r²SCAN single point with band energies (16 atoms, 96 k-points, bands at 4 k-points): 12 s on 4 vCPUs (Intel Xeon 6975P-C).", "Our DFT code, r²SCAN DFPT Γ-point phonons, permittivity and Born charges with their ground state (16 atoms, 48 k-points, further k-points of its own for the field's response): 60 s on 16 vCPUs (AMD EPYC).", "pydefect, finite-size charge corrections, 27 runs: 1 to 3 s each on 4 vCPUs, summing to 60 s.", "Its runs, timed or not, include those on the perfect crystal, and the semilocal search for the defect's structures."]}}